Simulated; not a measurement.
{"formula": "PbAuF4", "space_group": "P-1", "property": "band gap", "method": {"name": "HSE06, without phonons or spin–orbit coupling, but for the values that name the coupling", "program": "dft", "known_error": "In our tests on 150 semiconductors to which it gave 1 to 4 eV, HSE06 missed the measured gap by 0.3 eV on average, and was up to about 1 eV too narrow in ionic ones."}, "notes": ["The change that spin–orbit coupling makes to the gap is from HSE06 made self-consistent with it.", "In our tests on five halides of Tl or Pb, HSE06's gap with the coupling was 0.4 to 1.0 eV narrower than the measured one.", "Coordinates of k are in the reciprocal axes of the conventional cell."], "caution": "The crystal's structure or ground state is in some doubt; see the notes after the results.", "values": {"band_gap_eV": 2.51, "gap_type": "direct", "valence_top_at": "zone-boundary point k = (0.5, 0, 0)", "conduction_bottom_at": "zone-boundary point k = (0.5, 0, 0)", "least_direct_gap_eV": 2.51, "band_gap_with_spin_orbit_eV": 2.56, "least_direct_gap_with_spin_orbit_eV": 2.56}, "structure": {"cell": {"a": 4.395, "b": 6.888, "c": 7.069, "alpha": 68.15, "beta": 74.3, "gamma": 78.77}, "sites": [["Pb", "2i", -0.1105, 0.348, 0.3504], ["Au", "2i", 0.3403, 0.0365, 0.8655], ["F", "2i", 0.0734, 0.0763, 0.6488], ["F", "2i", 0.1207, 0.2945, 0.9167], ["F", "2i", 0.3006, 0.501, 0.3869], ["F", "2i", 0.5333, 0.7814, 0.8074]], "relaxed_in": "r²SCAN+rVV10", "starting_structure": "a calculated one from the Alexandria database"}, "ground_state": {"method": "r²SCAN+rVV10", "program": "dft", "energy_above_hull_meV_per_atom": 18, "band_gap_eV": 1.57, "band_gap_with_spin_orbit_eV": 1.58, "magnetic_order": "none"}, "notes_on_the_results": {"notes": ["The remaining notes are on the crystal's structure and ground state.", "The crystal's relaxation moved far from the starting structure.", "The crystal's strongest bonds, judged by their lengths, formed layers before its relaxation, and now form a three-dimensional network.", "Started from a learned potential's guess instead, DFT relaxes the crystal into another form, with space group P-1 and 15.81 Å³ per atom, which is 13 meV per atom lower, and which the energy above the hull doesn't count."]}, "run_times": {"this_property": ["HSE06 single point with band energies (12 atoms, 64 k-points, bands at 2 k-points): 30 s on 16 vCPUs (Intel Xeon).", "HSE06 single point (12 atoms, 24 k-points): 10 s on 16 vCPUs (Intel Xeon).", "HSE06+SOC single point (12 atoms, 24 k-points): 85 s on 16 vCPUs (Intel Xeon).", "Together these used 33 vCPU-minutes."]}}